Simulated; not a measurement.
{"formula": "ZrFe4B2", "space_group": "P4_2/mnm", "property": "magnetic moments under pressure", "method": {"name": "r²SCAN, from cells of slightly less and more volume with the shape and atoms relaxed, at 0 K", "program": "dft", "known_error": "In our tests of r²SCAN on three strongly magnetic metals, the net moment's fall with pressure was within 12% of the measured one in two of them, but three times too small in YFe₂, and in 29 crystals whose d ln m/d ln V was 1 or more, another meta-GGA found no magnetic order in half, and typically differed by a factor of two in the rest."}, "notes": ["The remaining notes are on the crystal's structure and ground state.", "r²SCAN puts the magnetic metals Cr, Fe and Co too low in energy beside many of their compounds, so one that has been made can seem unstable, most of all where that element is among its competing phases.", "r²SCAN can give a metal moments that are too large, or that the real one lacks, and can choose the wrong order."], "values": {"log_moment_slope_with_log_volume": 1.25, "hydrostatic_bulk_modulus_GPa": 186}, "structure": {"cell": {"a": 7.037, "c": 3.114}, "sites": [["Zr", "2a", 0, 0, 0], ["Fe", "8i", 0.1707, 0.5833, 0], ["B", "4f", 0.2867, 0.2867, 0]], "relaxed_in": "r²SCAN", "starting_structure": "a calculated one, made by putting other elements into a structure from the Materials Project or the Crystallography Open Database and relaxing it with the learned potential PET-OMat"}, "ground_state": {"method": "r²SCAN", "program": "dft", "energy_above_hull_meV_per_atom": 152, "magnetic_order": "ferromagnetic"}, "notes_on_the_results": {"notes": ["With 2% less and more volume (steps of 0.02 in ln V), and the shape and atoms relaxed, in the same magnetic order, the pressure changes by +3.83 and −3.62 GPa, which is a bulk modulus of 186 GPa. Each 1% of volume changes a by 0.37% and c by 0.27%.", "The integral of the spin density's size, which is 1.53 μB per atom, changes by −2.62% when squeezed and by +2.40% when stretched, so d ln m/d ln V is 1.25. The net moment changes by −0.217 and +0.191 μB per formula unit."]}, "run_times": {"this_property": ["r²SCAN relaxation in a fixed cell, 7 runs (14 atoms, 550 k-points, spin-polarised): from 26 s (1 step) to 60 s (4 steps) on 16 vCPUs, summing to 4.4 min."]}}